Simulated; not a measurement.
{"formula": "CsRbAuSb", "space_group": "P2_1/m", "property": "lattice thermal conductivity", "of": {"temperature_K": 300}, "method": {"name": "the phonons' Boltzmann equation with three-phonon, four-phonon and isotope scattering, and wave-like tunnelling between branches, on forces from r²SCAN+rVV10", "program": "The DFT code, phono3py 4.13 and FourPhonon 1.3, with our own scripts for the force constants", "known_error": "In our test of r²SCAN near 300 K on 7 crystals with such strongly damped phonons, it was typically a factor of 1.4 from the measured value, and mostly too low."}, "notes": ["Cs and Rb are ordered here on sites with like surroundings, over which a real sample may mix them at random. The conductivity is the ordered model's. Scattering by disorder is left out, so the disordered alloy's may be several times lower, above all where it mixes unlike masses.", "The conductivity is a mean over directions, for the perfect lattice as it is at 0 K, whether or not that survives to this temperature.", "The force constants were fitted to the forces in 178 randomly displaced supercells, with Born charges found by perturbation theory with r²SCAN.", "The strongest bonds set the cubic forces' share, which says little of a loosely held atom.", "The carriers' medians are weighted by the heat that each mode carries, and that of the free path needn't be the product of the other two. These medians follow whichever modes still carry the heat, so more scattering can raise them.", "Branches are counted from the lowest at each wavevector.", "The phonons' mesh has 1,331 wavevectors, and a listed mode's share of the heat is that of all its equivalent wavevectors together. The modes nearest Γ also stand for the longer waves that the mesh misses, so their shares, and those of the lowest frequencies, depend on the mesh.", "Tunnelling between branches is in the conductivity, and is left out of the shares of the heat and of the medians.", "Wavevectors q are in the reciprocal axes of the conventional cell.", "The values leave out spin–orbit coupling.", "The remaining notes are on the crystal's structure and ground state.", "Without spin–orbit coupling, a narrow gap in r²SCAN+rVV10 of a compound of Sb, Te, Hg or Tl can be too wide as well as too narrow."], "caution": "Some of these results are doubtful; see the notes after them.", "values": {"conductivity_W_per_m_K": 0.45, "conductivity_by_axis_W_per_m_K": {"a": 0.46, "b": 0.41, "c": 0.5}, "principal_conductivities_W_per_m_K": [0.41, 0.43, 0.51], "isotopically_pure_conductivity_W_per_m_K": 0.45, "conductivity_in_100_nm_grains_W_per_m_K": 0.38, "conductivity_by_axis_within_one_100_nm_grain_W_per_m_K": {"a": 0.4, "b": 0.35, "c": 0.42}, "frequency_below_which_heat_is_carried_in_100_nm_grains_cm-1": {"50%": 22, "90%": 64}, "percent_of_heat_by_the_lowest_three_branches_in_100_nm_grains": 71, "lattice_thermal_diffusivity_mm2_per_s": 0.42, "isochoric_heat_capacity_MJ_per_m3_K": 1.06, "heat_carriers": {"median_free_path_nm": 9.7, "median_speed_km_per_s": 1.2, "median_lifetime_ps": 7.5, "percent_of_heat_capacity_that_carries_half_the_heat": 1.2}, "frequency_below_which_heat_is_carried_cm-1": {"50%": 19, "90%": 60}, "percent_of_heat_by_frequency_cm-1": {"0 to 10": 20, "10 to 20": 31, "20 to 30": 23, "30 to 40": 8, "40 to 50": 4, "50 to 60": 3, "60 to 70": 4, "70 to 80": 2, "over 80": 4}, "percent_of_heat_by_branch": {"1": 24, "2": 31, "3": 21, "4": 3, "5": 2, "6": 2, "7 to 24": 18}, "modes_that_carry_the_most_heat": [{"branch": 2, "at": "q = (0, 1/11, 0)", "equivalent_wavevectors": 2, "frequency_cm-1": 7, "speed_km_per_s": 1.6, "lifetime_ps": 94, "percent_of_heat": 2.2}, {"branch": 2, "at": "q = (0, 0, 1/11)", "equivalent_wavevectors": 2, "frequency_cm-1": 7, "speed_km_per_s": 1.5, "lifetime_ps": 100, "percent_of_heat": 2.2}, {"branch": 3, "at": "q = (1/11, 1/11, 0)", "equivalent_wavevectors": 4, "frequency_cm-1": 15, "speed_km_per_s": 2.3, "lifetime_ps": 18, "percent_of_heat": 1.6}, {"branch": 2, "at": "q = (0, 1/11, 1/11)", "equivalent_wavevectors": 4, "frequency_cm-1": 7, "speed_km_per_s": 1.6, "lifetime_ps": 36, "percent_of_heat": 1.6}, {"branch": 3, "at": "q = (0, 1/11, 1/11)", "equivalent_wavevectors": 4, "frequency_cm-1": 15, "speed_km_per_s": 2.3, "lifetime_ps": 18, "percent_of_heat": 1.6}, {"branch": 1, "at": "q = (0, 0, 1/11)", "equivalent_wavevectors": 2, "frequency_cm-1": 5, "speed_km_per_s": 1.7, "lifetime_ps": 57, "percent_of_heat": 1.5}, {"branch": 3, "at": "q = (1/11, 1/11, −1/11)", "equivalent_wavevectors": 4, "frequency_cm-1": 15, "speed_km_per_s": 2.2, "lifetime_ps": 17, "percent_of_heat": 1.4}, {"branch": 3, "at": "q = (1/11, 0, 0)", "equivalent_wavevectors": 2, "frequency_cm-1": 11, "speed_km_per_s": 2.2, "lifetime_ps": 29, "percent_of_heat": 1.4}], "heat_capacity_weighted_anharmonic_linewidth_percent_of_frequency": 4.9, "cubic_forces_at_classical_thermal_displacements_percent_of_harmonic": 29, "four_phonon_percent_of_heat_carrying_phonons_scattering": 14, "tunnelling_percent_of_conductivity": 16}, "structure": {"cell": {"a": 6.425, "b": 6.957, "c": 7.38, "beta": 110.24}, "sites": [["Cs", "2e", 0.4629, 0.25, 0.8553], ["Rb", "2e", 0.8152, 0.25, 0.5404], ["Au", "2a", 0, 0, 0], ["Sb", "2e", 0.2109, 0.25, 0.2726]], "relaxed_in": "r²SCAN+rVV10", "starting_structure": "a calculated one from the Open Quantum Materials Database"}, "ground_state": {"method": "r²SCAN+rVV10", "program": "dft", "energy_above_hull_meV_per_atom": 0, "magnetic_order": "none"}, "notes_on_the_results": {"notes": ["The direction of the lowest principal value lies along b.", "The conductivity would be 14% higher without four-phonon scattering, and unchanged in the relaxation-time approximation.", "Our own correction for the longest sound waves, which phono3py's mesh samples poorly, gives 9% of the conductivity.", "The grains' walls are taken to scatter every phonon. The conductivity in grains includes 0.07 W/(m K) of tunnelling, which was calculated again with the walls' scattering added to the modes' widths. The values by axis within one grain include tunnelling.", "Tunnelling isn't calculated again for the mean values without four-phonon scattering and with one isotope of each element, but is held at 0.07 W/(m K).", "By the fitted force constants, the lowest optical mode at Γ is 30 cm⁻¹, moving the atoms mostly along b, with 60% of its kinetic energy on Cs, 22% on Au and 11% on Sb; and the lowest mode of the waves that double the cell, at q = (0, 1/2, 0), is 19 cm⁻¹, moving the atoms mostly along a, with 30% of its kinetic energy on Sb, 28% on Au, 25% on Cs and 17% on Rb. Under 40 cm⁻¹ the fit can be off by tens of cm⁻¹, and can hide a weak instability. A mode can be low because its atoms are heavy, so these shares needn't show which atom is held most loosely.", "At 300 K its phonons are strongly damped. Heat then also shifts their frequencies, which is left out, and can change the value by a third or more.", "A separate calculation of its harmonic spectrum, by frozen waves, found no imaginary mode at its own wavevectors."]}, "run_times": {"this_property": ["Drawing of randomly displaced supercells: 1 s on 4 vCPUs (AMD EPYC).", "r²SCAN+rVV10 single point, 146 runs: from 5 s (32 atoms, 6 k-points) to 74 s (40 atoms, 4 k-points) on 16 vCPUs, summing to 47 min.", "r²SCAN+rVV10 single point, 36 runs: from 13 s (24 atoms, 6 k-points) to 33 s (24 atoms, 2×2×2 k-mesh) on 4 vCPUs (Intel Xeon), summing to 16 min.", "r²SCAN DFPT permittivity and Born charges with their ground state (8 atoms, 72 k-points, further k-points of its own for the field's response): 51 s on 16 vCPUs (Intel Xeon).", "phono3py and FourPhonon, phonon Boltzmann transport with three-phonon scattering and randomly sampled four-phonon processes, after a fit of force constants to given forces (8 atoms, 1,331 three-phonon q-points): 5.9 min on 16 vCPUs (AMD EPYC).", "Together these used 16 vCPU-hours."]}}